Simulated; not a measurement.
{"formula": "Mg3CuAu6", "space_group": "P2_1/m", "property": "Mössbauer parameters", "of": {"nucleus": "197Au"}, "method": {"name": "r²SCAN", "program": "dft", "known_error": "Those of linear gold(I) were 11 to 38% too small, and those of square-planar gold(III) up to 1.9 mm/s off, most of all where the measured one is near zero."}, "notes": ["Spin–orbit coupling is left out, which can move the gradients at and beside Au. In our tests it moved some heavy elements' by next to nothing, and Bi's in Bi₂Se₃ by over half.", "The line was fitted to shifts from −1.47 to +2.45 mm/s, so one outside that range may be further off."], "caution": "Some of these results are doubtful; see the notes after them.", "values": {"sites": {"Au1": {"isomer_shift_mm_per_s": null, "quadrupole_splitting_mm_per_s": 1.3, "Vzz_1e21_V_per_m2": 11.4, "asymmetry": 0.7, "Vzz_axis": "at 26° to its shortest bond (to Mg)"}, "Au2": {"isomer_shift_mm_per_s": null, "quadrupole_splitting_mm_per_s": -0.52, "Vzz_1e21_V_per_m2": -4.75, "asymmetry": 0.47, "Vzz_axis": "at 38° to its shortest bond (to Cu)"}, "Au3": {"isomer_shift_mm_per_s": null, "quadrupole_splitting_mm_per_s": 0.69, "Vzz_1e21_V_per_m2": 6.48, "asymmetry": 0.14, "Vzz_axis": "towards a neighbouring Mg"}, "Au4": {"isomer_shift_mm_per_s": null, "quadrupole_splitting_mm_per_s": 0.54, "Vzz_1e21_V_per_m2": 4.93, "asymmetry": 0.48, "Vzz_axis": "at 88° to its shortest bond (to Au)"}, "Au5": {"isomer_shift_mm_per_s": null, "quadrupole_splitting_mm_per_s": -1.09, "Vzz_1e21_V_per_m2": -10.2, "asymmetry": 0.24, "Vzz_axis": "towards a neighbouring Au"}, "Au6": {"isomer_shift_mm_per_s": null, "quadrupole_splitting_mm_per_s": -0.76, "Vzz_1e21_V_per_m2": -6.97, "asymmetry": 0.46, "Vzz_axis": "along its bonds to Au and Mg"}}}, "structure": {"cell": {"a": 7.706, "b": 4.666, "c": 10.086, "beta": 111.73}, "sites": [["Mg", "2e", 0.0557, 0.25, 0.3852], ["Mg", "2e", 0.2773, 0.25, 0.9902], ["Mg", "2e", 0.8494, 0.25, 0.7771], ["Cu", "2e", 0.456, 0.25, 0.5741], ["Au", "2e", 0.1519, 0.25, 0.677], ["Au", "2e", 0.369, 0.25, 0.2956], ["Au", "2e", 0.5491, 0.25, 0.8559], ["Au", "2e", 0.6697, 0.25, 0.1662], ["Au", "2e", 0.7503, 0.25, 0.4836], ["Au", "2e", 0.9755, 0.25, 0.0787]], "relaxed_in": "r²SCAN", "starting_structure": "a calculated one from the Alexandria database"}, "ground_state": {"method": "r²SCAN", "program": "dft", "energy_above_hull_meV_per_atom": 18, "magnetic_order": "none"}, "notes_on_the_results": {"notes": ["The parameters are for atoms at rest. Velocities are for the γ ray of 77.3 keV. The splitting has the sign of eQVzz, for the ground level's tabulated quadrupole moment Q of +547 mb (Stone, IAEA, INDC(NDS)-0833, 2021). A site's number counts its element's sites in the structure's order.", "At Au1 the isomer shift comes out as +2.84 mm/s.", "At Au1, a coarser mesh of k-points changes the quadrupole splitting by 0.07 mm/s.", "At Au2 the isomer shift comes out as +2.48 mm/s.", "At Au2, a coarser mesh of k-points changes the quadrupole splitting by 0.05 mm/s.", "At Au3 the isomer shift comes out as +2.48 mm/s.", "At Au3, a coarser mesh of k-points changes the quadrupole splitting by 0.06 mm/s.", "At Au4 the isomer shift comes out as +1.36 mm/s.", "At Au4, a coarser mesh of k-points changes the quadrupole splitting by 0.06 mm/s.", "At Au5 the isomer shift comes out as +2.63 mm/s.", "At Au5, a coarser mesh of k-points changes the quadrupole splitting by 0.06 mm/s.", "At Au6 the isomer shift comes out as +3.29 mm/s.", "At Au6, a coarser mesh of k-points changes the quadrupole splitting by 0.06 mm/s.", "By Löwdin's projections in the DFT code, Au1's d orbitals hold 9.81 electrons, and dxy + dx²−y² − (dxz + dyz)/2 − dz² is −0.01, with z along the axis of Vzz; Au5's d orbitals hold 9.80 electrons, and dxy + dx²−y² − (dxz + dyz)/2 − dz² is +0.01, with z along the axis of Vzz; Au6's d orbitals hold 9.81 electrons, and dxy + dx²−y² − (dxz + dyz)/2 − dz² is 0.00, with z along the axis of Vzz. These counts move charge from anions to cations, so they compare only between sites with like neighbours, and to about 0.03 electron. A positive imbalance makes Vzz more positive, but uneven p orbitals, which aren't counted, often outweigh it.", "The isomer shift is against a source in Pt, from the density at the nucleus by a straight line that is fitted to the measured shifts of 12 sites. It misses those by nearly a fifth of their range, so the shift isn't given as a value."]}, "run_times": {"this_property": ["r²SCAN single point with electric field gradients (20 atoms, 560 k-points): 59 s on 16 vCPUs (Intel Xeon).", "r²SCAN single point with electric field gradients on a coarser k-mesh as a check (20 atoms, 270 k-points): 3.0 min on 4 vCPUs (Intel Xeon).", "r²SCAN single point (20 atoms, 270 k-points): 73 s on 16 vCPUs (Intel Xeon).", "Together these used 47 vCPU-minutes."]}}